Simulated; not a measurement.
{"material": "amorphous Si₅₅Y₃₈Al₇ oxide", "family": "silicate, aluminate and oxynitride glasses", "design": {"Al": 7, "Mg": 0, "Sr": 0, "La": 0, "Y": 38, "Sc": 0, "Ta": 0, "Ti": 0, "nitrogen": 0}, "nominal_atomic_percent": {"Si": 19.82, "Y": 13.69, "Al": 2.52, "O": 63.96}, "method": "A learned potential (a NEP fitted to r²SCAN) cooled 16 melts of about 399 atoms from 3826 K at 7 K/ps in LAMMPS. Anions were kept from pairing in the melts, and any percentage of N in the name is of the anions. The densities and neighbours are the potential's, at 300 K, over the 16 that stayed amorphous. The mean coordination counts the anions around a cation, which lie within 2.4 Å of Al, 2.1 Å of Si and 3 Å of Y. The neighbours are counted in the same way. The rest are means over small cells, which the potential quenched faster. r²SCAN in the DFT code relaxed the atoms without spin, in a cell whose volume the potential had set, and HSE06 was run on the result. A gap lies between a cell's highest filled and lowest empty levels at Γ, so tail and defect states count. The formation energy is from the elements' crystals and O₂ and N₂ molecules, with no correction. The quench is many orders of magnitude faster than any real melt's, and the glass has no hydrogen or pores, so a deposited film may be denser or lighter. This composition may crystallise or unmix when it is really melted.", "check_against_measurements": {"summary": "This method's density was compared with 56 measurements on bulk silicate, aluminate and oxynitride glasses, of which 23 were new after the potential's last refit. It was 4% low on average and 11% low at worst, in the only glass with Ta, and a change between two glasses was off by 3.7% (root mean square). Only one glass had Ti, and every one with nitrogen also had Mg, Sr, Sc, Y or La. The number density is the same quantity over the known mean mass, so it has the same errors. No deposited film was compared, and nor was any gap, formation energy or coordination number.", "properties": {"density": {"bar": "met", "least_change_taken_as_resolved": "8%"}, "number density": {"bar": "met", "least_change_taken_as_resolved": "8%"}}}, "density_g_per_cm3": {"mean": 3.469, "standard_error": 0.013}, "atoms_per_nm3": {"mean": 72.906, "standard_error": 0.259}, "mean_coordination": {"mean": 5.006, "standard_error": 0.012}, "formation_energy_ev_per_atom": {"mean": -3.27, "standard_error": 0.011}, "r2scan_gap_ev": {"mean": 4.675, "standard_error": 0.092}, "hse06_gap_ev": {"mean": 5.745, "standard_error": 0.106}, "each_glass_density_g_per_cm3": [3.523, 3.41, 3.485, 3.368, 3.564, 3.47, 3.404, 3.466, 3.457, 3.442, 3.533, 3.49, 3.425, 3.49, 3.488, 3.484], "neighbours": {"Al": {"O": {"number": 4.217, "distance_angstrom": 1.792}}, "Si": {"O": {"number": 4.006, "distance_angstrom": 1.634}}, "Y": {"O": {"number": 6.6, "distance_angstrom": 2.374}}}, "small_cells": {"asked": 6, "relaxed": 6, "with_hse06": 6, "whose_relaxation_ended_early": 0, "with_crystalline_order": 0}, "run_times": ["a learned potential's quench at 7 K/ps in LAMMPS, 4 melts to a run, 4 runs (397 to 402 atoms): 2,806 to 2,840 s each on 4 vCPUs (Intel Xeon).", "a learned potential's quench of 6 small cells in LAMMPS (78 atoms): 234 s on 4 vCPUs (AMD EPYC).", "r²SCAN relaxation, 6 runs (78 to 83 atoms): 35 to 62 s each on 16 vCPUs (Intel Xeon).", "r²SCAN single point, 6 runs (78 to 83 atoms): 8 to 22 s each on 16 vCPUs (Intel Xeon).", "HSE06 single point, 6 runs (78 to 83 atoms): 19 to 36 s each on 16 vCPUs (Intel Xeon)."]}